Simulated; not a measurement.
{"formula": "Ti2N", "space_group": "I4_1/amd", "property": "orbital make-up of the electronic states", "method": {"name": "r²SCAN, with Löwdin's projections of the states", "program": "our DFT code", "known_error": "In our tests on 61 crystals, our DFT code and VASP agreed within 0.05 eV on a centre and 1 point on a share nine times in ten, but another choice of orbitals often changes a share by 10 to 60% of itself, and typically moves a centre by 0.1 eV, or by 0.3 for an early metal's d and 0.7 for a metal's p."}, "notes": ["Our DFT code projects the states on free atoms' orbitals, made orthogonal by Löwdin's method, and our own script averages over energy, so counts and shares are approximate.", "A shell's centre is the mean energy of the middle 80% of its filled states, over all its element's atoms, and its marks are the means around their 10% and 90% points. Its count includes its share of the bonds, so a formally empty shell has one too.", "What a shell has below the lowest energy that is counted, as in the 2s bands of N, O and F, is left out, so its count can be short.", "Energies are from the Fermi level, and states are counted down to −12 eV. A shell may have gaps between its marks, so its centre is a mean and needn't be a level. Weight in a distant band can pull a mark far out, and the centre too.", "Densities of states are of both spins, and are converged to about 5%, except beside narrow peaks and in dips. Those at the Fermi level are averaged over about 0.1 eV, so beside a steep edge they take in its tail.", "The rest of the states lies in shells that aren't named, such as most elements' outer s, or in no orbital, as between the atoms. Most metals' empty p shells aren't projected on, so their neighbours' counts and shares take in part of that weight.", "The remaining notes are on the crystal's structure and ground state.", "A real form can lie above another if it is made at high pressure or temperature. DFT can also misrank two forms, as r²SCAN puts rutile above anatase, and hcp Co above bcc."], "caution": "The crystal's structure or ground state is in some doubt; see the notes after the results.", "values": {"filled_shells": {"Ti 3d": {"electrons_per_atom": 2.7, "centre_eV": -2.15, "lower_mark_eV": -5.8, "upper_mark_eV": -0.5}, "N 2p": {"electrons_per_atom": 4.2, "centre_eV": -5.44, "lower_mark_eV": -6.6, "upper_mark_eV": -4.3}}, "states_at_the_fermi_level_per_eV_per_atom": 0.41, "mean_states_per_eV_per_atom_in_ranges_from_the_fermi_level": {"−1.5 to 0 eV": 0.71, "−0.3 to 0 eV": 0.4, "0 to 0.3 eV": 0.43, "0 to 1.5 eV": 0.73}, "shares_at_the_fermi_level_percent": {"Ti 3d": 93, "N 2p": 3, "the rest": 4}, "states_at_the_fermi_level_per_eV_per_atom_of_its_element": {"Ti 3d": 0.57, "N 2p": 0.04}}, "structure": {"origin_choice": 2, "cell": {"a": 4.128, "c": 8.857}, "sites": [["Ti", "8e", 0, 0.25, 0.1061], ["N", "4a", 0, 0.75, 0.125]], "relaxed_in": "r²SCAN", "starting_structure": "a measured one from the Crystallography Open Database"}, "ground_state": {"method": "r²SCAN", "program": "our DFT code", "energy_above_hull_meV_per_atom": 16, "magnetic_order": "none"}, "notes_on_the_results": {"notes": ["Within 1.5 eV of the Fermi level the density of states, per eV and atom and averaged over about 0.1 eV, is highest (1.15) at −1.15 eV. It stays above half of that from −1.78 to −0.58 eV. Within 1.5 eV of the Fermi level it is lowest (0.39) at −0.10 eV.", "The remaining notes are on the crystal's structure and ground state.", "The crystal lies 16 meV per atom above another structure of this formula, a measured one (COD 1100031) in space group P4_2/mnm."]}, "run_times": {"this_property": ["Our DFT code, r²SCAN single point with density of states (6 atoms, 10×10×10 k-mesh, 18×18×18 k-mesh for the density of states): 25 s on 16 vCPUs (Intel Xeon)."]}}